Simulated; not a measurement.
{"formula": "ErCo2Si2", "space_group": "I4/mmm", "property": "Bader charges", "method": {"name": "r²SCAN, with Bader's analysis of the density", "program": "our DFT code", "known_error": "In our tests on ten compounds of lanthanides with 4f in the core, our DFT code's charge on the lanthanide was 0.03 to 0.08 e higher than VASP's, and no other element's differed by more."}, "notes": ["A Bader charge is not an oxidation state: in a salt it's usually smaller, and in an alloy it also counts how the atoms share the space.", "Our own script averages the atoms' charges, and gives any maximum of the density on a bond between two like atoms of a non-metal or metalloid to those atoms.", "Electrons between the atoms, as in an electride, count as an atom's unless the density has a maximum there.", "The remaining notes are on the crystal's structure and ground state.", "Er is calculated as trivalent, with its 4f electrons held in the core, so their moment and levels are left out. Its PAW file is pslibrary's, regenerated with an added f projector that was set by agreement with VASP."], "structure": {"cell": {"a": 3.828, "c": 9.656}, "sites": [["Er", "2a", 0, 0, 0], ["Co", "4d", 0, 0.5, 0.25], ["Si", "4e", 0, 0, 0.3718]], "relaxed_in": "r²SCAN", "starting_structure": "a measured one from the Crystallography Open Database"}, "values": {"mean_charges_e": {"Er": 1.65, "Co": -0.66, "Si": -0.16}, "mean_basin_volumes_Å3": {"Er": 14.4, "Co": 13.6, "Si": 14.6}}, "ground_state": {"method": "r²SCAN", "program": "our DFT code", "energy_above_hull_meV_per_atom": 0, "magnetic_order_without_4f_moments": "none"}, "run_times": {"this_property": ["Our DFT code, r²SCAN single point with Bader charges (5 atoms, 1,200 k-points): 21 s on 4 vCPUs (AMD EPYC)."]}}